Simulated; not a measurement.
{"formula": "DyFeTeO6", "space_group": "P-31c", "property": "band gap", "method": {"name": "HSE06, without phonons or spin–orbit coupling, but for the values that name the coupling", "program": "our DFT code", "known_error": "In our tests on 44 magnetic insulators of 3d metals, HSE06 missed the measured gap, mostly an edge of absorption, by 0.7 eV on average, and was usually too wide."}, "notes": ["Whether the gap is direct is judged in the zone of the magnetic cell, which is twice as large as the crystal's primitive cell and folds its bands.", "Real 4f levels can lie within the gap, and absorb light below it.", "Excitations within a partly filled d shell can absorb light far below this gap.", "That is with the moments along c, and is only an estimate, since a magnet's band edges may be other states in the two methods.", "The remaining notes are on the crystal's structure and ground state.", "Dy is calculated as trivalent, with its 4f electrons held in the core, so their moment and levels are left out. Its PAW file is pslibrary's, regenerated with an added f projector that was set by agreement with VASP.", "The ground state's values with spin–orbit coupling are our DFT code's without it, plus the changes that VASP finds in r²SCAN+U, since our DFT code can't add it with our PAW files that hold 4f electrons in the core.", "r²SCAN+U can choose the wrong magnetic order, or give one to a crystal that really has none."], "structure": {"cell": {"a": 5.163, "c": 9.695}, "sites": [["Dy", "2b", 0, 0, 0], ["Fe", "2c", "1/3", "2/3", 0.25], ["Te", "2d", "2/3", "1/3", 0.25], ["O", "12i", 0.0147, 0.3677, 0.6391]], "relaxed_in": "r²SCAN+U (U = 2.5 eV on Fe)", "starting_structure": "a guess, made by putting other elements into another crystal's structure, and relaxing or resizing it with learned potentials"}, "values": {"band_gap_eV": 3.87, "gap_type": "indirect", "least_direct_gap_eV": 3.92, "band_gap_with_spin_orbit_eV": 3.87, "sizes_of_the_largest_moments_within_atomic_spheres_μB": {"Fe": 4.06}}, "ground_state": {"method": "r²SCAN+U", "program": "our DFT code", "energy_above_hull_meV_per_atom": 2, "band_gap_eV": 2.81, "band_gap_with_spin_orbit_eV": 2.81, "magnetic_order_without_4f_moments": "antiferromagnetic"}, "notes_on_the_results": {"notes": ["Spin–orbit coupling doesn't change the gap in VASP's r²SCAN+U on this structure, and so is taken not to change HSE06's."]}, "run_times": {"this_property": ["Our DFT code, HSE06 single point with band energies (36 atoms, 16 k-points, bands at 8 k-points, spin-polarised): 17 min on 16 vCPUs (Intel Xeon)."]}}